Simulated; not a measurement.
{"formula": "HfPtZn11", "space_group": "C2/m", "property": "electric field gradients and quadrupole couplings", "method": {"name": "r²SCAN", "program": "dft", "known_error": "These runs use's own PAW data, which differ from the ground state's."}, "notes": ["The gradients are for atoms at rest. Vzz is the tensor's principal value of largest size. A coupling is the size of eQVzz/h, for the isotope's tabulated quadrupole moment Q (Stone, IAEA, INDC(NDS)-0833, 2021). A site's number counts its element's sites in the structure's order.", "Spin–orbit coupling is left out, which can move the gradients at and beside Hf and Pt. In our tests it moved some heavy elements' by next to nothing, and Bi's in Bi₂Se₃ by over half.", "At Hf, Zn1, Zn2, Zn3 and Zn4, a coarser mesh of k-points may change the gradient by up to a quarter, or by 0.04 × 10²¹ V/m² where it is small.", "We haven't compared a gradient at Pt with measurement, so the known error doesn't cover it."], "caution": "Some of these results are doubtful; see the notes after them.", "values": {"sites": {"Hf": {"Vzz_1e21_V_per_m2": 3.99, "asymmetry": 0.96, "isotope": "177Hf", "quadrupole_coupling_size_MHz": 325, "highest_NQR_line_MHz": 62.8}, "Pt": {"Vzz_1e21_V_per_m2": -3.92, "asymmetry": 0.48, "Vzz_axis": "at 69° to its shortest bond (to Zn)"}, "Zn1": {"Vzz_1e21_V_per_m2": -6.61, "asymmetry": 0.57, "isotope": "67Zn", "quadrupole_coupling_size_MHz": 19.5, "highest_NQR_line_MHz": 5.54}, "Zn2": {"Vzz_1e21_V_per_m2": 1.5, "asymmetry": 0.94, "isotope": "67Zn", "quadrupole_coupling_size_MHz": 4.42, "highest_NQR_line_MHz": 1.18}, "Zn3": {"Vzz_1e21_V_per_m2": -3.79, "asymmetry": 0.89, "isotope": "67Zn", "quadrupole_coupling_size_MHz": 11.2, "highest_NQR_line_MHz": 3.01}, "Zn4": {"Vzz_1e21_V_per_m2": 4.16, "asymmetry": 0.61, "isotope": "67Zn", "quadrupole_coupling_size_MHz": 12.3, "highest_NQR_line_MHz": 3.46}}}, "structure": {"cell": {"a": 5.067, "b": 12.303, "c": 6.61, "beta": 112.1}, "sites": [["Hf", "2a", 0, 0, 0], ["Pt", "2c", 0, 0, 0.5], ["Zn", "2d", 0, 0.5, 0.5], ["Zn", "4e", 0.25, 0.25, 0], ["Zn", "8j", 0.0977, 0.3942, 0.208], ["Zn", "8j", 0.1679, 0.1752, 0.3502]], "relaxed_in": "r²SCAN", "starting_structure": "a calculated one from the Alexandria database"}, "ground_state": {"method": "r²SCAN", "program": "dft", "energy_above_hull_meV_per_atom": 39, "magnetic_order": "none"}, "notes_on_the_results": {"notes": ["At Pt, a coarser mesh of k-points changes the gradient by 12%.", "By Löwdin's projections in the DFT code, Pt's d orbitals hold 9.34 electrons, and dxy + dx²−y² − (dxz + dyz)/2 − dz² is +0.02, with z along the axis of Vzz. These counts move charge from anions to cations, so they compare only between sites with like neighbours, and to about 0.03 electron. A positive imbalance makes Vzz more positive, but uneven p orbitals, which aren't counted, often outweigh it.", "The gradient at Pt is what is left of large parts that cancel.", "Where the asymmetry is near 1, Vzz's sign and axis say little."]}, "run_times": {"this_property": ["r²SCAN single point with electric field gradients (13 atoms, 1,120 k-points): 57 s on 16 vCPUs (Intel Xeon).", "r²SCAN single point with electric field gradients on a coarser k-mesh as a check (13 atoms, 480 k-points): 83 s on 4 vCPUs (Intel Xeon).", "r²SCAN single point (13 atoms, 480 k-points): 29 s on 16 vCPUs (Intel Xeon).", "Together these used 28 vCPU-minutes."]}}